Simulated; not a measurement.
{"property": "core-level binding energies and their shifts (XPS)", "surface": "hydroxylated anatase TiO₂(001), with 4.7 terminal OH per nm²", "species": "HBr (hydrogen bromide), after a reaction on the surface. It is split into Br (with no bond to the surface) and H (bonded to the surface's O). Within the adsorbate 1 Br–H bond opened.", "series": ["Core levels of the products of the adsorption of the hydrides of Ge, As, Se and Br on hydroxylated anatase TiO₂(001), with 4.7 terminal OH per nm², changing the element", "Core levels of the products of the adsorption of the hydrogen halides on hydroxylated anatase TiO₂(001), with 4.7 terminal OH per nm², changing the halogen", "Core levels of the products of the adsorption of HBr on hydroxylated crystalline oxides, changing the oxide", "Core levels of the products of the adsorption of HBr on anatase TiO₂(001), changing how the surface is ended"], "slab": "The slab was cut from the bulk crystal, with 4 trilayers, of which the lowest 2 are held. Split water has opened every third row of its Ti–O–Ti bridges, at places that were sought with the learned potential PET-MAD and ranked in r²SCAN+rVV10. Its back has the same ending, which is held too. Here its cell has 13 H, 78 O, 36 Ti and Br in all, on 1.28 nm², which makes 0.78 of the added species per nm². The spacing of the opened rows is this cell's, and the slab leaves out the real clean face's reconstruction. One OH in six gives no hydrogen bond.", "definition": "A binding energy is the energy that takes one electron out of that atom's core shell, with the other electrons relaxed and the nuclei held, as in the main line of an X-ray photoelectron spectrum (XPS). It counts from the clean face's vacuum level, with the substrate's own lines held where they are on the clean face, as spectra are aligned in practice. A measured spectrum counts from the sample's Fermi level, and so lies several eV lower, so it's the distances between the lines here, the substrate's included, that compare with one. A shift is this line less the other, so that a positive one is a higher binding energy. Its initial-state part is the change in the depth of the shell's Kohn–Sham level without a hole, and its final-state part is the rest, which is negative where the hole is better screened. Satellites, multiplets and vibrations are left out.", "method": "Plane-wave PAW DFT in VASP 6.6.1, in r²SCAN, HSE06 and PBEsol, all on that one structure, with a cutoff of 450 eV, real-space projectors, Gaussian smearing of 0.05 eV, a shifted 2×2 mesh, and the Coulomb kernel cut off across the vacuum. The PAW files are H, O, Ti_sv and Br_GW. Each energy is the difference of two self-consistent total energies, with and without the hole (ΔSCF). The hole is spherical and has no spin, and the rest of the core is frozen. The runs have no spin. The electron leaves the slab. Our own classical correction turns the thin slab, with a hole in every cell, into a thick solid with one hole. It treats the hole as a charge in a layered dielectric (after Komsa and Pasquarello, Phys. Rev. Lett. 110, 095505, 2013), whose permittivity is the slab's own answer to a field in r²SCAN. With a hole the bands' fillings are held, with few or no empty bands, so VASP's warnings of too few bands and of their order are expected. The energy is minimised until a step gains under 3 meV, or for at most 16 steps (twice, if those still gain over 30), in PBEsol from the ground state's orbitals, and then in each other functional from the last one's. That aims at the state which grows out of the ground state, though where the hole pulls an empty level down, electrons can drift into it. HSE06 took one point of that mesh, plus r²SCAN's change from there to the whole mesh. Charges are Bader's, from critic2, and count the hole's own. They're only a rough guide to a shift, since a hole makes its atom's basin swell, and the border between two atoms of one element moves easily. So a species' gain of Bader electrons overstates what the hole draws from the slab, most of all where its atom is bonded to the surface. A bond here is a distance within about 0.4 Å of the sum of two covalent radii.", "scale": "The calculation gives only differences, so each functional is made to match one measured line of each element, which no shift depends on: Br 3d5/2 at 77.36 eV in HBr gas (as given by Beach, 1985); O 1s at 539.9 eV in H2O gas (as given by Ozaki et al., 2016); Ti 2p3/2 at 453.8 eV from the Fermi level in titanium (as given by the X-Ray Data Booklet), with HSE06 made to match r²SCAN on TiCl4 gas instead. ", "known_errors": "Our lab check was on OH, water and small molecules on oxides, half of them on TiO₂. r²SCAN missed 14 measured shifts between two lines of one element in one sample by 0.30 eV on average, or 11% of their mean size (HSE06 by 0.31 eV and PBEsol by 0.29 eV), and by 1.1 at most, and had the right sign in 14 of the 14 of 0.2 eV or more. It missed 4 distances between lines of unlike elements by 0.34 eV on average, or 0.16% (HSE06 by 0.26 eV and PBEsol by 0.53 eV), and by 0.5 at most. That met our own marks. It had no case like this one, with such a species on this sort of substrate, so these values' errors may be larger. The scale of Ti is set in a metallic crystal, and carries over to other materials less well. On such scales r²SCAN's binding energies of gases were off from measurements by -0.1 to +0.1 eV for Sn, -1.2 to -0.3 eV for Ti, -1.1 to -0.3 eV for Cr, +0.3 to +0.4 eV for Fe and +0.2 to +0.9 eV for Co (at most 0.3%), and no other element was tested. A distance between such a line and another element's has that error too, and shifts between like compounds should be surer. On the molecules by which we chose the PAW files, r²SCAN's shifts differed on average from those of all-electron PySCF, whose whole core relaxes, by 0.08 eV for Br (3%; 4 molecules; 0.01 eV in the final-state part alone), 0.03 eV for O (2%; 8 molecules; 0.05 eV in the final-state part alone) and 0.09 eV for Ti (3%; 3 molecules; 0.10 eV in the final-state part alone). In tests on a few insulators and semiconductors, a line moved by 0.03 eV on average and 0.16 at most with the holes twice as far apart, at the same coverage (21 holes, in PBEsol); by 0.03 eV on average and 0.10 at most with a thicker slab (9 holes, in PBEsol); by 0.01 eV on average and 0.08 at most with a finer k-mesh (15 holes, in PBEsol); by 0.03 eV on average and 0.13 at most with a cutoff of 600 eV and exact projectors (9 holes, in r²SCAN). Between our thin slabs of one compound, the distance of the substrate's own lines from each other varies by up to about 0.4 eV (0.7 in SrTiO₃). No shift of a surface species from a free molecule was checked against measurements, and such a one also has the error of the face's vacuum level. The lines are for this coverage, and include the field of the species in the other cells. In three PBEsol tests outside metals, a quarter of the coverage moved a line by 0.14 to 0.37 eV, or 14 to 27% of the species' change to the vacuum level. A line also depends on its structure: bonds 0.02 Å shorter moved one molecule's Hf 4f by 0.22 eV.", "substrate": {"about": "Its own lines are of a hole on one atom near the clean slab's middle, which is only 5 Å under its outermost atoms, moved by their initial-state shifts to the mean of that element's atoms there.", "binding_energy_eV": {"Ti 2p3/2": {"r²SCAN": 463.5, "HSE06": 463.84, "PBEsol": 463.03}, "O 1s": {"r²SCAN": 535.65, "HSE06": 535.76, "PBEsol": 535.69}}, "standard_deviation_of_those_atoms'_levels_in_r²SCAN_eV": {"Ti": 0.06, "O": 0.12}, "electronic_permittivity_in_the_slab's_middle_in_r²SCAN": 5.7, "change_of_the_vacuum_level_from_the_clean_face's_in_r²SCAN_eV": 1.01}, "lines": [{"line": "Br 3d5/2", "atom": "Br1", "which_is": "Br (which has no bond to the surface)", "atoms_like_it_with_itself": 1, "hydrogen_bonds": ["accepted from O, 2.00 Å from the H", "accepted from O, 1.86 Å from the H"], "height_over_the_clean_face's_outermost_heavy_atom_ang": 2.1, "binding_energy_eV": {"r²SCAN": 72.83, "HSE06": 72.78, "PBEsol": 72.92}, "shifts": [{"from": "free HBr's Br bonded to H", "eV": {"r²SCAN": -4.53, "HSE06": -4.58, "PBEsol": -4.44}, "initial-state_part_in_r²SCAN_eV": -2.3, "final-state_part_in_r²SCAN_eV": -2.23}], "in_r²SCAN": {"bader_charge_without_and_with_the_hole_e": [-0.61, 0.13], "species'_gain_of_bader_electrons_with_the_hole": 0.26, "correction_for_the_hole's_images_already_included_eV": 2.87}}, {"line": "O 1s", "atom": "O2", "which_is": "surface O bonded to 2 H and Ti", "atoms_like_it_with_itself": 1, "bond_lengths_ang": {"H": [1.02, 1.08], "Ti": [1.91]}, "hydrogen_bonds": ["donated to O, 1.51 Å from the H", "donated to Br, 1.86 Å from the H"], "height_over_the_clean_face's_outermost_heavy_atom_ang": 0.1, "binding_energy_eV": {"r²SCAN": 537.48, "HSE06": 537.51, "PBEsol": 537.41}, "shifts": [{"from": "the substrate's own line", "eV": {"r²SCAN": 1.83, "HSE06": 1.75, "PBEsol": 1.73}, "initial-state_part_in_r²SCAN_eV": 0.48, "final-state_part_in_r²SCAN_eV": 1.35}], "in_r²SCAN": {"bader_charge_without_and_with_the_hole_e": [-1.29, -0.81], "correction_for_the_hole's_images_already_included_eV": 2.56}}], "agreement_of_the_functionals": {"shifts_whose_sign_they_agree_on": 2, "shifts_whose_sign_they_disagree_on": 0, "their_mean_span": "0.12 eV, or 4% of the shifts' mean size"}, "clean_face's_top_atoms'_binding_energies_in_r²SCAN_eV": ["O bonded to H and Ti, 0.1 Å deep: 536.17", "O bonded to H and Ti, 0.1 Å deep: 536.97", "O bonded to 2 Ti, 0.9 Å deep: 535.73", "O bonded to 3 Ti, 1.9 Å deep: 535.79", "O bonded to 3 Ti, 3.5 Å deep: 535.63"], "structure": {"about": "In Å, with z along the outward normal. The atoms with lines are numbered, and the rest of the species and the slab's nearest atoms follow.", "cell_ang": [[11.325, 0.0, 0.0], [0.0, 11.325, 0.0], [0.0, 0.0, 24.0]], "atoms": ["Br1 0.00 0.00 0.00", "O2 -1.90 -0.85 -2.07", "H -2.03 -1.86 -2.09", "H -1.23 -0.56 -1.27", "Ti -1.99 0.16 -3.68", "H 1.36 -0.53 -1.36", "O -2.42 -3.29 -2.39", "O -0.10 -0.10 -4.09", "O -3.88 -0.20 -4.04", "O -2.01 1.82 -3.13", "H -3.37 -3.33 -2.14", "O 1.95 -0.82 -2.16"]}, "run_times": ["the ground state of a slab in VASP, in PBEsol and then r²SCAN, with its answer to a field (128 atoms): 1,128 s on 16 vCPUs (AMD EPYC).", "the ground state of a slab in VASP, in PBEsol and then r²SCAN and then HSE06 (128 atoms): 4,262 s on 16 vCPUs (AMD EPYC).", "a core hole of a slab in VASP, in PBEsol and then r²SCAN, 2 runs (128 atoms): 744 to 855 s each on 16 vCPUs (AMD EPYC, Intel Xeon).", "a core hole of a slab in VASP, in PBEsol and then r²SCAN and then HSE06, 2 runs (128 atoms): 2,170 to 2,476 s each on 16 vCPUs (AMD EPYC, Intel Xeon)."]}